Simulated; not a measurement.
{"formula": "MgAl3SiO6(BO3)", "space_group": "Pnma", "property": "refractive index and optical absorption", "method": {"name": "r²SCAN by independent particles, moved to HSE06's gap, without excitons, local fields, phonons or spin–orbit coupling", "program": "dft", "known_error": "In our tests on 54 crystals with direct gaps over 1.2 eV, it missed the refractive index measured below the gap by 3% on average, while Abbe numbers were about a quarter too high, and absorption near the edge was often only half the measured."}, "notes": ["The onsets share the error of HSE06's gap. In our tests on 19 crystals other than halides to which it gave over 6 eV, HSE06 missed the measured gap, mostly an edge of absorption, by 0.65 eV on average, and was usually too narrow.", "The remaining notes are on the crystal's structure and ground state.", "The gap in r²SCAN is typically 20 to 30% too narrow, by our tests."], "values": {"refractive_index_at_long_wavelengths": 1.58, "electronic_permittivity": 2.48, "refractive_index_at_589_nm": 1.59, "refractive_index_at_589_nm_by_polarisation": {"along a": 1.57, "along b": 1.59, "along c": 1.6}, "birefringence_at_long_wavelengths": 0.029, "birefringence_at_589_nm": 0.03, "abbe_number": 84, "onset_of_direct_absorption_at_1_per_μm_eV": 7.47, "onset_above_band_gap_eV": 0.72, "onset_of_direct_absorption_at_10_per_μm_eV": 8.46, "direct_absorption_at_589_nm_per_μm": 0, "efficiency_of_an_ideal_solar_cell_0.5_μm_thick_by_direct_absorption_percent": 0.0}, "measured": ["Measured: size of the birefringence 0.033 (grandidierite, at 589 nm)."], "structure": {"cell": {"a": 10.966, "b": 5.762, "c": 10.337}, "sites": [["Mg", "4c", 0.2186, 0.25, 0.0923], ["Al", "4a", 0, 0, 0], ["Al", "4b", 0, 0, 0.5], ["Al", "4c", 0.4476, 0.25, 0.2262], ["Si", "4c", 0.2632, 0.25, 0.4338], ["B", "4c", 0.4992, 0.25, 0.7511], ["O", "4c", 0.0031, 0.25, 0.8789], ["O", "4c", 0.0224, 0.25, 0.1187], ["O", "4c", 0.1197, 0.25, 0.4746], ["O", "4c", 0.2877, 0.25, 0.2752], ["O", "4c", 0.3995, 0.25, 0.047], ["O", "8d", 0.0015, 0.5452, 0.3193], ["O", "8d", 0.1709, 0.5222, 0.9925]], "relaxed_in": "r²SCAN", "starting_structure": "a calculated one from the Materials Project"}, "ground_state": {"method": "r²SCAN", "program": "dft", "energy_above_hull_meV_per_atom": 0, "magnetic_order": "none"}, "notes_on_the_results": {"notes": ["Every transition is moved up by 1.16 eV, which makes the least direct gap 6.75 eV, as in HSE06. That is also its band gap.", "The transition across r²SCAN's least direct gap, at Γ, is weak: its Kane energy 2|p|²/m is 0.05 eV, as a mean over polarisations (0.00 along a, 0.15 along b and 0.00 along c). The first transition at that point whose mean Kane energy is 1 eV or more lies 0.62 eV higher.", "Direct absorption that is under 1 per μm, but can still matter in a thick piece, begins at the least direct gap of 6.75 eV.", "Some polarisation reaches 1 per μm at 7.37 eV, and at 7.80 eV all of them do, a spread of 0.43 eV. By axis, it is first reached at 7.37 eV along a, 7.69 eV along b and 7.80 eV along c.", "Up to 14 eV, the mean ε₂, smoothed by 0.1 eV, has a peak of 1.9 at 10.6 eV."]}, "run_times": {"this_property": ["HSE06 single point with band energies (60 atoms, 8 k-points, bands at 4 k-points): 22 s on 32 vCPUs (AMD EPYC).", "r²SCAN single point with independent-particle optics (60 atoms, 45 k-points, 322 bands, k·p interpolation between the k-points): 64 s on 16 vCPUs (AMD EPYC).", "r²SCAN single point with independent-particle optics (60 atoms, 45 k-points, 1 k-point for the optics, 109 empty bands): 28 s on 16 vCPUs (AMD EPYC).", "Together these used 36 vCPU-minutes."]}}